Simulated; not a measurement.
{"formula": "BaIn(BF4)F2", "space_group": "P1", "property": "lattice thermal conductivity", "of": {"temperature_K": 300}, "method": {"name": "the phonons' Boltzmann equation with three-phonon, four-phonon and isotope scattering, and wave-like tunnelling between branches, on forces from r²SCAN+rVV10", "program": "The DFT code, phono3py 4.13 and FourPhonon 1.3, with our own scripts for the force constants", "known_error": "In our tests near 300 K, some in PBEsol, crystals that were too anharmonic for this method or had imaginary modes came out at 0.3 to 4 times the measured value."}, "notes": ["The crystal is taken as perfectly ordered, and any mixing of its elements on one kind of site, as in a solid solution, would usually lower the conductivity, and greatly if their masses differ widely.", "An element's sites are numbered in the order in which the structure lists them.", "Wavevectors q are in the reciprocal axes of the conventional cell.", "The remaining notes are on the crystal's structure and ground state.", "The gap of a halide in r²SCAN+rVV10 is typically 25 to 35% too narrow, by our tests."], "caution": "Some of these results are doubtful; see the notes after them.", "values": {"conductivity_W_per_m_K": null}, "structure": {"cell": {"a": 4.486, "b": 4.787, "c": 7.207, "alpha": 70.2, "beta": 73.05, "gamma": 90.13}, "sites": [["Ba", "1a", 0, 0, 0], ["In", "1a", 0.6384, 0.7315, 0.6136], ["B", "1a", 0.2704, 0.3619, 0.2964], ["F", "1a", 0.1312, 0.5822, 0.8309], ["F", "1a", 0.2614, 0.1968, 0.4977], ["F", "1a", 0.3895, 0.6602, 0.2406], ["F", "1a", 0.4594, 0.2428, 0.154], ["F", "1a", 0.5921, 1.0239, 0.8091], ["F", "1a", 0.9685, 0.3591, 0.2751]], "relaxed_in": "r²SCAN+rVV10", "starting_structure": "a calculated one from the Alexandria database"}, "ground_state": {"method": "r²SCAN+rVV10", "program": "dft", "energy_above_hull_meV_per_atom": 63, "magnetic_order": "none"}, "notes_on_the_results": {"notes": ["The conductivity isn't settled, since the calculation gives its phonons a mean width of 17.6% of their frequencies, counting none as over 100%, which is too wide for the method, whose limit is 8%. That width may be the method's error, since the crystal has stiff bonds, with phonons up to 1146 cm⁻¹, and where such bonds swing, as in a molecular ion, this method can overstate four-phonon scattering. Without four-phonon scattering, whose calculated rates are unsure once they are so high, the mean width would be 6.5%. The fitted force constants give no imaginary phonon.", "The solution itself came to 0.52 W/(m K), as a mean over directions. That and the figures below may be far off, and count as no values. In our tests, crystals that were too anharmonic mostly came out at 0.4 to 0.9 times their measured conductivities, but CuI at 4 times. The force constants were fitted to the forces in 296 randomly displaced supercells, with Born charges found by perturbation theory with r²SCAN.", "By direction, the solution came to 0.53 W/(m K) along a, 0.60 along b and 0.47 along c, and its principal values are 0.44, 0.53 and 0.61. The lowest lies 10° from the normal to a and b.", "The heat capacity is 2.14 MJ/(m³ K). In displacements as large as classical thermal motion's, the cubic forces are 18% of the harmonic ones. The strongest bonds set that figure, which says little of a loosely held atom. Over all the modes, most of which carry little heat, the phonons' widths are on average 17.6% of their frequencies, and would be 6.5% without four-phonon scattering. Four-phonon collisions make 45% of the scattering of those that carry the heat.", "Half of the heat is carried by phonons below 34 cm⁻¹, and nine tenths below 282, in a spectrum that reaches 1146 and whose widest gap runs from 532 to 773. Half is carried by free paths of over 1.8 nm, in modes that hold 1.1% of the heat capacity. Half is carried by phonons that are faster than 1.7 km/s, and half by those that live longer than 1.4 ps. These medians follow whichever modes still carry the heat, so more scattering can raise them.", "By frequency, in steps of 50 cm⁻¹ from zero, the shares of the heat are 63, 9, 8, 6, 2, 4 and 4%, with 5% above 350. By branch, counted from the lowest at each wavevector, the first 6 carry 22, 27, 16, 3, 1 and 1%, and the other 21 together 29%.", "These are the 8 modes with the largest shares of the heat on this mesh of 1,001 wavevectors, each with its number of equivalent wavevectors, its frequency, speed and lifetime, and their joint share: branch 2 at q = (1/13, 0, 0), ×2, 13 cm⁻¹, 2.2 km/s, 14 ps, 3.0%; branch 2 at q = (0, 1/11, 1/11), ×2, 15 cm⁻¹, 2.1 km/s, 9.3 ps, 2.1%; branch 2 at q = (0, 0, 1/7), ×2, 16 cm⁻¹, 2.1 km/s, 8.6 ps, 2.0%; branch 3 at q = (1/13, 0, 0), ×2, 22 cm⁻¹, 3.5 km/s, 3.6 ps, 1.9%; branch 1 at q = (1/13, 0, 1/7), ×2, 9 cm⁻¹, 2.1 km/s, 8.3 ps, 1.8%; branch 1 at q = (0, 0, 1/7), ×2, 12 cm⁻¹, 2.3 km/s, 6.4 ps, 1.8%; branch 1 at q = (1/13, 0, 0), ×2, 10 cm⁻¹, 1.8 km/s, 11 ps, 1.5%; branch 1 at q = (0, 1/11, −4/77), ×2, 12 cm⁻¹, 1.6 km/s, 10 ps, 1.5%. The modes nearest Γ also stand for the longer waves that the mesh misses, so their shares, and those of the lowest frequencies, depend on the mesh. The four-phonon rates are sampled at random, so the lifetime and share of a mode that is scattered mostly that way can be far off.", "It would be 49% higher without four-phonon scattering, the same with one isotope of each element, and the same by relaxation times, which treat every collision as resisting the flow. Tunnelling between modes gives 59% of it, or 0.31 W/(m K), which is left out of the shares of the heat above. Our own correction for the longest sound waves, which phono3py's mesh samples poorly, gives 6% of the conductivity. In grains of 100 nm, whose walls scatter every phonon, it is 0.51 W/(m K), or 98% as much. That includes 0.31 W/(m K) of tunnelling, which was calculated again with the walls' scattering added to the modes' widths. Of the heat in those grains, tunnelling aside, half is carried below 35 cm⁻¹ and nine tenths below 294, and the lowest three branches carry 63%. With tunnelling, the conductivity within such a grain is 0.51 W/(m K) along a, 0.59 along b and 0.46 along c. Tunnelling isn't calculated again for the mean values without four-phonon scattering and with one isotope of each element, but is held at 0.31 W/(m K).", "By the fitted force constants, the lowest optical mode at Γ is 57 cm⁻¹, with 51% of its kinetic energy on In and 38% on F (21% on F4); and the lowest mode of the waves that double the cell, at q = (1/2, 0, 0), is 17 cm⁻¹, with 40% of its kinetic energy on F (15% on F1 and 10% on F4), 36% on In and 23% on Ba. Under 40 cm⁻¹ the fit can be off by tens of cm⁻¹, and can hide a weak instability. A mode can be low because its atoms are heavy, so these shares needn't show which atom is held most loosely.", "At 300 K its phonons are strongly damped. Heat then also shifts their frequencies, which is left out, and can change the value by a third or more. The widths and the four-phonon share may be too high, and the conductivity too low, since the crystal has stiff bonds, with phonons up to 1146 cm⁻¹, and where such bonds swing, as in a molecular ion, this method can overstate four-phonon scattering.", "A separate calculation of its harmonic spectrum, by frozen waves, found no imaginary mode at its own wavevectors.", "The remaining notes are on the crystal's structure and ground state.", "The crystal's relaxation moved far from the starting structure."]}, "run_times": {"this_property": ["Drawing of randomly displaced supercells: 3 s on 4 vCPUs (AMD EPYC).", "r²SCAN+rVV10 single point, 226 runs: from 7 s (27 atoms, 2×2×2 k-mesh) to 19 s (36 atoms, 2×2×2 k-mesh) on 4 vCPUs (AMD EPYC), summing to 46 min.", "r²SCAN+rVV10 single point, 74 runs: from 6 s (45 atoms, 2×2×2 k-mesh) to 12 s (45 atoms, 12 k-points) on 16 vCPUs (AMD EPYC), summing to 10 min.", "r²SCAN DFPT permittivity and Born charges with their ground state (9 atoms, 84 k-points, further k-points of its own for the field's response): 7 s on 16 vCPUs (AMD EPYC).", "phono3py and FourPhonon, phonon Boltzmann transport with three-phonon scattering and randomly sampled four-phonon processes, after a fit of force constants to given forces (9 atoms, 1,001 three-phonon q-points): 11 min on 16 vCPUs (AMD EPYC).", "Together these used 8.6 vCPU-hours."]}}